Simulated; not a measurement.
{"formula": "Mg3Rh4Ga", "space_group": "R-3m", "property": "Bader charges", "method": {"name": "r²SCAN, with Bader's analysis of the density", "program": "our DFT code", "known_error": "In our tests on over 100 crystals, our DFT code's and VASP's mean charges of an element differed by 0.01 e in the median, and by about 0.3 e at most, in perchlorates, where our DFT code's match a calculation with all the electrons."}, "notes": ["Sites are numbered by element in the order of the structure's list, and are given only where an element's atoms differ by 0.05 e or more.", "A Bader charge is not an oxidation state: in a salt it's usually smaller, and in an alloy it also counts how the atoms share the space.", "Our own script averages the atoms' charges, and gives any maximum of the density on a bond between two like atoms of a non-metal or metalloid to those atoms.", "Electrons between the atoms, as in an electride, count as an atom's unless the density has a maximum there."], "structure": {"cell": {"a": 4.326, "c": 21.188}, "sites": [["Mg", "3a", 0, 0, 0], ["Mg", "6c", 0, 0, 0.2515], ["Rh", "6c", 0, 0, 0.1281], ["Rh", "6c", 0, 0, 0.3785], ["Ga", "3b", 0, 0, 0.5]], "relaxed_in": "r²SCAN", "starting_structure": "a calculated one from the Alexandria database"}, "values": {"mean_charges_e": {"Mg": 1.59, "Rh": -1.31, "Ga": 0.46}, "charges_of_unlike_sites_e": {"Rh1": -1.1, "Rh2": -1.52}, "mean_basin_volumes_Å3": {"Mg": 5.0, "Rh": 21.8, "Ga": 12.1}}, "ground_state": {"method": "r²SCAN", "program": "our DFT code", "energy_above_hull_meV_per_atom": 0, "magnetic_order": "none"}, "run_times": {"this_property": ["Our DFT code, r²SCAN single point with Bader charges (8 atoms, 864 k-points): 19 s on 4 vCPUs (AMD EPYC)."]}}